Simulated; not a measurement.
{"formula": "Ti5Si3B", "space_group": "P6_3/mcm", "property": "surface energy and work function", "of": {"face": "(1 0 -1 1)", "termination": "half a plane of Ti2B, with TiSi at 0.64 Å beneath it as cut"}, "method": {"name": "r²SCAN on a slab", "program": "dft", "known_error": "In our r²SCAN tests, work functions were 0.2 eV too low on average and up to 0.7 (37 faces of 16 crystals), and five elements' mean surface energies within 21% of measurement; compounds' are untested."}, "notes": ["The surface stress is rough: in our test on one face of a metal, it went from 0.8 to 1.9 N/m with the mesh and the thickness.", "The cut leaves half of one plane on each side, and a face that ends in a whole plane can have very different values.", "The cut breaks 28.9 Ti–Ti (2.56 to 3.19 Å), 27.3 Ti–Si (2.62 to 2.81 Å) and 4.8 Ti–B (2.24 Å) bonds per nm², for the two new faces together.", "The slab is bare and stoichiometric. A learned potential (PET-OMat) chose its cut and starting positions, from which r²SCAN relaxed it. A reconstruction may have been missed, and no other thickness was tried."], "values": {"surface_energy_J_per_m2": 2.42, "work_function_eV": 3.55, "tensile_surface_stress_averaged_over_directions_N_per_m": 1.4, "outer_atoms_move_out_from_slab_middle_A": {"Ti": -0.18, "B": -0.35}}, "structure": {"cell": {"a": 7.519, "c": 5.126}, "sites": [["Ti", "4d", "1/3", "2/3", 0], ["Ti", "6g", 0.2449, 0, 0.25], ["Si", "6g", 0.6012, 0, 0.25], ["B", "2b", 0, 0, 0]], "relaxed_in": "r²SCAN", "starting_structure": "a calculated one from the Open Quantum Materials Database", "slab": {"atoms": 108, "thickness_A": 12.1, "surface_cell": {"a": 9.1, "b": 14.0, "gamma": 78.1}}}, "ground_state": {"method": "r²SCAN", "program": "dft", "energy_above_hull_meV_per_atom": 33, "magnetic_order": "none"}, "notes_on_the_results": {"notes": ["Relaxing forms new B–B bonds of 1.87 Å.", "Another cut of this face gives 2.44 J/m², as the mean of its two sides."]}, "run_times": {"this_property": ["The learned potential PET-OMat, first guess at the structure, which DFT may not use (18 atoms): 8 s on 4 vCPUs (AMD EPYC).", "The learned potential PET-OMat, screening and relaxations of candidate slabs, 3 runs (at most 112 atoms): from 85 s (1 face) to 5.0 min (12 faces) on 16 vCPUs (AMD EPYC), summing to 8.8 min.", "r²SCAN relaxation in a fixed cell (36 atoms, 40 k-points, cell with vacuum, 4 steps): 96 s on 4 vCPUs (Intel Xeon Platinum 8375C).", "r²SCAN relaxation in a fixed cell, 4 runs (cell with vacuum): from 15 s (36 atoms, 25 k-points, 5 steps) to 4.3 min (108 atoms, 12 k-points, 9 steps) on 16 vCPUs, summing to 7.4 min.", "r²SCAN single point, 2 runs: 65 s (36 atoms, 88 k-points, cell with vacuum) and 67 s (18 atoms, 880 k-points) on 4 vCPUs (Intel Xeon 6975P-C).", "r²SCAN single point, 8 runs: from 11 s (18 atoms, 832 k-points) to 5.6 min (54 atoms, 48 k-points, cell with vacuum) on 16 vCPUs (Intel Xeon), summing to 14 min.", "Together these used 8.3 vCPU-hours.", "These runs were for 5 cuts of its faces together."]}}